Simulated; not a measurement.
{"formula": "Mg6PdZn5", "space_group": "P2/m", "property": "plasma frequency and Fermi velocity", "method": {"name": "r²SCAN", "program": "The DFT code and BoltzTraP2 26.3.1", "known_error": "In our tests on 28 metals, its plasma frequencies missed the measured ones by 13% in the median and were mostly too high, most of all in the magnets Fe and FeSn, at 1.7 and 2.6 times the measured."}, "notes": ["BoltzTraP2 interpolated the bands from 5796 irreducible k-points. The sums over the Fermi surface are at 300 K, without spin–orbit coupling. The plasma frequency is Drude's, unscreened. All electrons are taken to have one mean free path λ, which isn't calculated. Correlations that make electrons heavier are left out."], "values": {"plasma_frequency_eV": 6.68, "rms_fermi_velocity_1e5_m_per_s": 10.4, "resistivity_times_mean_free_path_1e-16_ohm_m2": 12.1, "lowest_plasma_frequency_eV": 6.01, "highest_plasma_frequency_eV": 7.1, "resistivity_times_mean_free_path_along_best_axis_1e-16_ohm_m2": 10.9, "resistivity_times_mean_free_path_along_worst_axis_1e-16_ohm_m2": 14.4}, "structure": {"cell": {"a": 4.665, "b": 6.307, "c": 7.329, "beta": 109.16}, "sites": [["Mg", "2i", 0, 0.2458, 0], ["Mg", "4o", 0.3757, 0.2459, 0.6728], ["Pd", "1d", 0.5, 0, 0], ["Zn", "1e", 0.5, 0.5, 0], ["Zn", "2m", 0.1153, 0, 0.3334], ["Zn", "2n", 0.1236, 0.5, 0.3417]], "relaxed_in": "r²SCAN", "starting_structure": "a calculated one from the Alexandria database"}, "ground_state": {"method": "r²SCAN", "program": "dft", "energy_above_hull_meV_per_atom": 52, "magnetic_order": "none"}, "notes_on_the_results": {"notes": ["The plasma frequency is 7.10 eV along b, 6.87 at 18° from [10−1] and 6.01 at 9° from [101], with a root mean square of 6.68. On their own k-mesh, these sums have 0.27 states per eV and atom at the Fermi level.", "The resistivity times λ is 10.9 × 10⁻¹⁶ Ω m² along b, 11.5 at 21° from [10−1] and 14.4 at 5° from [101], with a harmonic mean of 12.1."]}, "run_times": {"this_property": ["r²SCAN single point with band energies, 12 runs (12 atoms, 216 k-points): from 11 s (bands at 108 k-points) to 49 s (bands at 1,932 k-points) on 16 vCPUs (AMD EPYC), summing to 5.0 min.", "BoltzTraP2, band interpolation and Boltzmann transport, 4 runs (12 atoms): from 11 s (7 bands, 108 irreducible k-points) to 30 s (8 bands, 2,116 irreducible k-points) on 4 vCPUs (AMD EPYC), summing to 71 s.", "BoltzTraP2, band interpolation and Boltzmann transport (12 atoms, 8 bands, 5,796 irreducible k-points): 88 s on 32 vCPUs (AMD EPYC).", "Together these used 2.2 vCPU-hours."]}}